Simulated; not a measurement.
{"formula": "CaTiO3", "space_group": "Cmcm", "property": "orbital make-up of the electronic states", "method": {"name": "r²SCAN, with Löwdin's projections of the states", "program": "our DFT code", "known_error": "In our tests on 61 crystals, our DFT code and VASP agreed within 0.05 eV on a centre and 1 point on a share nine times in ten, but another choice of orbitals often changes a share by 10 to 60% of itself, and typically moves a centre by 0.1 eV, or by 0.3 for an early metal's d and 0.7 for a metal's p."}, "notes": ["Our DFT code projects the states on free atoms' orbitals, made orthogonal by Löwdin's method, and our own script averages over energy, so counts and shares are approximate.", "A shell's centre is the mean energy of the middle 80% of its filled states, over all its element's atoms, and its marks are the means around their 10% and 90% points. Its count includes its share of the bonds, so a formally empty shell has one too.", "What a shell has below the lowest energy that is counted, as in the 2s bands of N, O and F, is left out, so its count can be short.", "Energies are from the valence-band top, and states are counted down to −12 eV. A shell may have gaps between its marks, so its centre is a mean and needn't be a level. Weight in a distant band can pull a mark far out, and the centre too.", "The shares of the highest filled and the lowest empty state are means over any states that are degenerate with them. Those within 0.3 eV can differ, since a flatter band nearby can outweigh that state.", "The rest of the states lies in shells that aren't named, such as most elements' outer s, or in no orbital, as between the atoms. Most metals' empty p shells aren't projected on, so their neighbours' counts and shares take in part of that weight.", "The empty d shell of Ca is projected on for the shares, and not for the counts.", "The d shell of Ca is wide enough to take in part of the neighbours' states, so its weight in the filled states can be too high.", "The remaining notes are on the crystal's structure and ground state.", "A real form can lie above another if it is made at high pressure or temperature. DFT can also misrank two forms, as r²SCAN puts rutile above anatase, and hcp Co above bcc.", "The gap in r²SCAN is typically 20 to 30% too narrow, by our tests."], "values": {"filled_shells": {"Ti 3d": {"electrons_per_atom": 2.0, "centre_eV": -3.28, "lower_mark_eV": -4.2, "upper_mark_eV": -1.5}, "O 2p": {"electrons_per_atom": 5.1, "centre_eV": -2.2, "lower_mark_eV": -4.0, "upper_mark_eV": -0.5}}, "shares_within_0.3_eV_of_the_valence_band_top_percent": {"O 2p": 96, "Ca 3d": 2, "the rest": 1}, "shares_within_0.3_eV_of_the_conduction_band_bottom_percent": {"Ti 3d": 94, "O 2p": 3, "Ca 3d": 2}, "shares_of_the_highest_filled_state_percent": {"O 2p": 97, "Ca 3d": 2, "Ti 3d": 1, "the rest": 1}, "shares_of_the_lowest_empty_state_percent": {"Ti 3d": 94, "Ca 3d": 3, "O 2p": 3}}, "structure": {"cell": {"a": 7.6, "b": 7.676, "c": 7.667}, "sites": [["Ca", "4c", 0, 0.0099, 0.25], ["Ca", "4c", 0, 0.5148, 0.25], ["Ti", "8d", 0.25, 0.25, 0], ["O", "8e", 0.2054, 0, 0], ["O", "8f", 0, 0.2918, 0.0439], ["O", "8g", 0.2048, 0.7449, 0.25]], "relaxed_in": "r²SCAN", "starting_structure": "a calculated one from the Materials Project"}, "ground_state": {"method": "r²SCAN", "program": "our DFT code", "energy_above_hull_meV_per_atom": 12, "magnetic_order": "none"}, "notes_on_the_results": {"notes": ["The remaining notes are on the crystal's structure and ground state.", "The crystal lies 12 meV per atom above another structure of this formula, a measured one (COD 1567488) in space group Pnma."]}, "run_times": {"this_property": ["Our DFT code, r²SCAN single point with density of states, 2 runs (20 atoms, 100 k-points, 800-point k-mesh for the density of states): 13 to 32 s each on 16 vCPUs (AMD EPYC).", "Of these, the runs added for the analysis of the shells used 8.5 vCPU-minutes.", "Of these, the runs added for the analysis of the band edges used 3.5 vCPU-minutes."]}}